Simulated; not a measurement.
{"formula": "Sr2NiRhO6", "space_group": "P2_1/c", "property": "electric field gradients and quadrupole couplings", "method": {"name": "r²SCAN+U (U = 2.4 eV on Ni)", "program": "our DFT code", "known_error": "In our tests on 74 crystals, none a known magnet or with a U, 83 quadrupole couplings lay typically 10% from the measured ones, but small ones can be far off, and in four salts with nearly degenerate d orbitals Fe's Mössbauer splittings were mostly 1.6 to 3 times too large."}, "notes": ["The gradients are for atoms at rest. Vzz is the tensor's principal value of largest size. A coupling is the size of eQVzz/h, for the isotope's tabulated quadrupole moment Q (Stone, IAEA, INDC(NDS)-0833, 2021). A site's number counts its element's sites in the structure's order.", "The gradient at Ni is less sure than the known error says. In our repeats of gradients over 0.3 × 10²¹ V/m² that passed our other checks, our DFT code's and VASP's sizes differed by over a quarter at 17 of 48 sites of Ni and 12 of 44 of Ir, against 4% of all others.", "The remaining notes are on the crystal's structure and ground state.", "r²SCAN+U can choose the wrong magnetic order, or give one to a crystal that really has none."], "caution": "Some of these results are doubtful; see the notes after them.", "structure": {"cell": {"a": 5.553, "b": 5.524, "c": 9.6, "beta": 125.27}, "sites": [["Sr", "4e", 0.2522, 0.0183, 0.7498], ["Ni", "2a", 0, 0, 0], ["Rh", "2d", 0.5, 0, 0.5], ["O", "4e", 0.2106, 0.0028, 0.2565], ["O", "4e", 0.2566, 0.7187, 0.0247], ["O", "4e", 0.3067, 0.2298, 0.0238]], "relaxed_in": "r²SCAN+U (U = 2.4 eV on Ni)", "starting_structure": "a calculated one from the Alexandria database"}, "values": {"sites": {"Sr": {"Vzz_1e21_V_per_m2": 3.63, "asymmetry": 0.83, "isotope": "87Sr", "quadrupole_coupling_size_MHz": 26.8, "highest_NQR_line_MHz": 4.21}, "Ni": {"Vzz_1e21_V_per_m2": -0.23, "asymmetry": 0.68, "isotope": "61Ni", "quadrupole_coupling_size_MHz": 0.886, "highest_NQR_line_MHz": 0.476}, "Rh": {"Vzz_1e21_V_per_m2": -0.68, "asymmetry": 0.74}, "O1": {"Vzz_1e21_V_per_m2": 10.1, "asymmetry": 0.13, "Vzz_axis": "along its bonds to Ni and Rh", "isotope": "17O", "quadrupole_coupling_size_MHz": 6.23, "highest_NQR_line_MHz": 1.86}, "O2": {"Vzz_1e21_V_per_m2": 10.4, "asymmetry": 0.08, "isotope": "17O", "quadrupole_coupling_size_MHz": 6.42, "highest_NQR_line_MHz": 1.92}, "O3": {"Vzz_1e21_V_per_m2": 10.6, "asymmetry": 0.03, "isotope": "17O", "quadrupole_coupling_size_MHz": 6.54, "highest_NQR_line_MHz": 1.96}}}, "ground_state": {"method": "r²SCAN+U", "program": "our DFT code", "energy_above_hull_meV_per_atom": 0, "magnetic_order": "antiferromagnetic"}, "notes_on_the_results": {"notes": ["By Löwdin's projections, O1's p orbital along the axis of Vzz holds 1.51 electrons, and the two across it 1.71 each on average; O2's p orbital along the axis of Vzz holds 1.50 electrons, and the two across it 1.72 each on average; O3's p orbital along the axis of Vzz holds 1.50 electrons, and the two across it 1.72 each on average. These counts move charge from anions to cations, so they compare only between sites with like neighbours, and to about 0.03 electron. In our tests such counts followed large changes of a gradient, but not always those of about 10%.", "The gradients are those of the magnetic state, whose order, uneven filling of the orbitals or slight distortion can give a site a gradient or an asymmetry that the structure's symmetry forbids. Where it makes a site's atoms differ, the largest is given. Vzz runs from +10.0 to +10.6 at O3 and from +2.90 to +3.63 at Sr. An NQR line leaves out the hyperfine field of that order, which would split it.", "Where the asymmetry is near 1, Vzz's sign and axis say little.", "The remaining notes are on the crystal's structure and ground state.", "In its magnetic order, a distortion shifts atoms by up to 0.02 Å, which is averaged out in the structure that is given.", "The crystal has moments on Rh, which has no U, and in our tests on such compounds the gap in r²SCAN+U was typically a third of HSE06's.", "The ground state leaves out spin–orbit coupling, which is strong on Rh, and can change or remove the moments, and with them the order and any gap."]}, "run_times": {"this_property": ["Our DFT code, r²SCAN+U single point with electric field gradients (40 atoms, 96 k-points, spin-polarised): 3.6 min on 16 vCPUs (AMD EPYC).", "Our DFT code, r²SCAN+U single point (40 atoms, 96 k-points, spin-polarised): 3.4 min on 16 vCPUs (AMD EPYC).", "Together these used 1.9 vCPU-hours."]}}